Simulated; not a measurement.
{"formula": "Nb2FeSi2", "space_group": "C2/m", "property": "electric field gradients and quadrupole couplings", "method": {"name": "r²SCAN", "program": "dft", "known_error": "In our tests on 74 crystals, none a known magnet or with a U, 83 quadrupole couplings lay typically 10% from the measured ones, but small ones can be far off, and in four salts with nearly degenerate d orbitals Fe's Mössbauer splittings were mostly 1.6 to 3 times too large."}, "notes": ["The gradients are for atoms at rest. Vzz is the tensor's principal value of largest size. A coupling is the size of eQVzz/h, for the isotope's tabulated quadrupole moment Q (Stone, IAEA, INDC(NDS)-0833, 2021). A site's number counts its element's sites in the structure's order.", "The gradients are those of the magnetic state, whose order, uneven filling of the orbitals or slight distortion can give a site a gradient or an asymmetry that the structure's symmetry forbids. Where it makes a site's atoms differ, the largest is given. An NQR line leaves out the hyperfine field of that order, which would split it.", "The remaining notes are on the crystal's structure and ground state.", "r²SCAN puts the magnetic metals Cr, Fe and Co too low in energy beside many of their compounds, so one that has been made can seem unstable, most of all where that element is among its competing phases.", "r²SCAN can give a metal moments that are too large, or that the real one lacks, and can choose the wrong order."], "caution": "Some of these results are doubtful; see the notes after them.", "structure": {"cell": {"a": 9.621, "b": 3.734, "c": 9.093, "beta": 118.86}, "sites": [["Nb", "4i", 0.0075, 0, 0.1759], ["Nb", "4i", 0.1892, 0, 0.6008], ["Fe", "4i", 0.2798, 0, 0.126], ["Si", "4i", 0.3566, 0, 0.9271], ["Si", "4i", 0.4842, 0, 0.6216]], "relaxed_in": "r²SCAN", "starting_structure": "a calculated one from the Open Quantum Materials Database"}, "values": {"sites": {"Nb1": {"Vzz_1e21_V_per_m2": 3.84, "asymmetry": 0.51, "Vzz_axis": "along b", "isotope": "93Nb", "quadrupole_coupling_size_MHz": 29.7, "highest_NQR_line_MHz": 4.85}, "Nb2": {"Vzz_1e21_V_per_m2": -4.26, "asymmetry": 0.41, "Vzz_axis": "at 20° to its shortest bond (to Si)", "isotope": "93Nb", "quadrupole_coupling_size_MHz": 33.0, "highest_NQR_line_MHz": 5.42}, "Fe": {"Vzz_1e21_V_per_m2": 3.53, "asymmetry": 0.59}, "Si1": {"Vzz_1e21_V_per_m2": 2.53, "asymmetry": 0.75}, "Si2": {"Vzz_1e21_V_per_m2": 2.18, "asymmetry": 0.43}}}, "ground_state": {"method": "r²SCAN", "program": "dft", "energy_above_hull_meV_per_atom": 48, "magnetic_order": "antiferromagnetic"}, "notes_on_the_results": {"notes": ["By Löwdin's projections, Nb1's d orbitals hold 4.40 electrons, and dxy + dx²−y² − (dxz + dyz)/2 − dz² is −0.01, with z along the axis of Vzz; Nb2's d orbitals hold 4.41 electrons, and dxy + dx²−y² − (dxz + dyz)/2 − dz² is −0.11, with z along the axis of Vzz. These counts move charge from anions to cations, so they compare only between sites with like neighbours, and to about 0.03 electron. A positive imbalance makes Vzz more positive, but uneven p orbitals, which aren't counted, often outweigh it.", "At Fe, Si1 and Si2, a coarser mesh of k-points may change the gradient by up to a quarter, or by 0.04 × 10²¹ V/m² where it is small.", "The remaining notes are on the crystal's structure and ground state.", "Another structure of this formula, one built by analogy with a form of Nb₂NiSi₂, in space group Immm, lies 33 meV per atom below the crystal."]}, "run_times": {"this_property": ["r²SCAN single point with electric field gradients, 2 runs (20 atoms, spin-polarised): 82 s (320 k-points) and 2.6 min (660 k-points) on 16 vCPUs (AMD EPYC).", "r²SCAN single point (20 atoms, 320 k-points, spin-polarised): 86 s on 16 vCPUs (AMD EPYC).", "Together these used 87 vCPU-minutes."]}}